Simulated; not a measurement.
{"formula": "SrCoCl4", "space_group": "I4_1/a", "property": "electric field gradients and quadrupole couplings", "method": {"name": "r²SCAN+U+rVV10 (U = 2.3 eV on Co)", "program": "dft", "known_error": "In our tests on 74 crystals, none a known magnet or with a U, 83 quadrupole couplings lay typically 10% from the measured ones, but small ones can be far off, and in four salts with nearly degenerate d orbitals Fe's Mössbauer splittings were mostly 1.6 to 3 times too large."}, "notes": ["The gradients are for atoms at rest. Vzz is the tensor's principal value of largest size. A coupling is the size of eQVzz/h, for the isotope's tabulated quadrupole moment Q (Stone, IAEA, INDC(NDS)-0833, 2021).", "The gradients are those of the magnetic state, whose order, uneven filling of the orbitals or slight distortion can give a site a gradient or an asymmetry that the structure's symmetry forbids. Where it makes a site's atoms differ, the largest is given. An NQR line leaves out the hyperfine field of that order, which would split it.", "The remaining notes are on the crystal's structure and ground state.", "In our tests on five chlorides and bromides, the gap in r²SCAN with a U was up to 1.5 eV too narrow.", "r²SCAN+U+rVV10 can choose the wrong magnetic order, or give one to a crystal that really has none."], "caution": "The crystal's structure or ground state is in some doubt; see the notes after the results.", "values": {"sites": {"Sr": {"Vzz_1e21_V_per_m2": -0.42, "asymmetry": 0.0, "isotope": "87Sr", "quadrupole_coupling_size_MHz": 3.06, "highest_NQR_line_MHz": 0.511}, "Co": {"Vzz_1e21_V_per_m2": 2.95, "asymmetry": 0.0, "isotope": "59Co", "quadrupole_coupling_size_MHz": 30.0, "highest_NQR_line_MHz": 6.42}, "Cl": {"Vzz_1e21_V_per_m2": 9.32, "asymmetry": 0.5, "Vzz_axis": "towards a neighbouring Co", "isotope": "35Cl", "quadrupole_coupling_size_MHz": 18.4, "highest_NQR_line_MHz": 9.58}}}, "structure": {"origin_choice": 2, "cell": {"a": 6.491, "c": 14.219}, "sites": [["Sr", "4a", 0, 0.25, 0.125], ["Co", "4b", 0, 0.25, 0.625], ["Cl", "16f", 0.16, 0.0075, 0.2921]], "relaxed_in": "r²SCAN+U+rVV10 (U = 2.3 eV on Co)", "starting_structure": "a calculated one, made by putting other elements into a structure from the Materials Project or the Crystallography Open Database and relaxing it with the learned potential PET-OMat"}, "ground_state": {"method": "r²SCAN+U+rVV10", "program": "dft", "energy_above_hull_meV_per_atom": 24, "magnetic_order": "antiferromagnetic"}, "notes_on_the_results": {"notes": ["By Löwdin's projections, Cl's p orbital along the axis of Vzz holds 1.77 electrons, and the two across it 1.89 each on average. These counts move charge from anions to cations, so they compare only between sites with like neighbours, and to about 0.03 electron. In our tests an imbalance of under 0.2 electron followed the gradient poorly.", "The remaining notes are on the crystal's structure and ground state.", "The electrons with a U may settle in several states, and this is the lowest that a search found in this cell."]}, "run_times": {"this_property": ["r²SCAN+U+rVV10 single point with electric field gradients (12 atoms, 128 k-points, spin-polarised): 51 s on 16 vCPUs (Intel Xeon).", "r²SCAN+U+rVV10 single point (12 atoms, 128 k-points, spin-polarised): 70 s on 16 vCPUs (Intel Xeon).", "Together these used 32 vCPU-minutes."]}}